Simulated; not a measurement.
{"what": "the N 1s XPS line at a defect", "defect": "a dangling bond on N, backed by three Al", "place": "1.3 Å into the Al₀.₂₅Ga₀.₇₅N from interface 2, the N face, (000-1), of Al₀.₂₅Ga₀.₇₅N under Al₂O₃", "stack": "Al₂O₃ on Al₀.₂₅Ga₀.₇₅N(0001)", "series": ["XPS lines: the dangling bonds of one stack, in a stack of Al₂O₃ on Al₀.₂₅Ga₀.₇₅N(0001)"], "model": "The clean cell has 285 atoms and is 11.5 × 11.5 Å in the plane. It repeats 13 Å of Al₀.₂₅Ga₀.₇₅N and 11 Å of amorphous Al₂O₃, with no vacuum. The cell is a periodic stack of 13 Å of Al₀.₂₅Ga₀.₇₅N(0001), at GaN's r²SCAN lattice in the plane, and 11 Å of amorphous Al₂O₃, of about 3.2 g/cm³. The alloy's Al atoms lie at random, while its band edges are those of an ordered crystal. The channel's two faces have 12 N–Al, 10 Ga–O, 4 Al–O, 3 N–H and 1 Ga–H bonds. The film has just enough oxygen to close every shell. The learned potentials NEP89 and PET-MAD melted the film and cooled it over about 110 ps, with restraints that kept the faces' chosen bonds, the layers and a small dipole, and hindered its crystallising. It was chosen from several such quenches for a clean gap and a weak field in the channel, in r²SCAN, as Al₂O₃ on GaN(0001), whose elements were then changed. r²SCAN made and undid 24 defects in it, to let it settle, and relaxed its atoms and its period. A real interface has many local structures, and this is only one model. The disorder of so small a cell leaves a built-in field of about 0.6 V/nm in the film, in HSE06, which shifts its levels with depth. The Al₂O₃ has partly ordered, following the crystal, with its O in five planes, so it is no true glass, though its band edges are taken as the glass's.", "method": "XPS binding energies by ΔSCF in VASP 6.6.1, with plane waves to 420 eV and PAW potentials, in the screened hybrid HSE06, the meta-GGA r²SCAN and the GGA PBEsol, each self-consistent. A binding energy is the total energy with one core electron taken from one atom, less the ground state's, with the atoms held. The valence electrons relax about the hole. The hole is spherical and has no spin, and the other core electrons are frozen, so there are no multiplets, spin–orbit splittings, satellites or widths. The structures were relaxed beforehand in our DFT code's HSE06. The runs have the one k-point (¼, ¼, ¼). The electron leaves the cell, and the hole's periodic images are removed by this study's own solution of Komsa and Pasquarello's model, with the layers' calculated optical permittivities. That leaves a lone hole at its nearest interface, with the thick layer on each side going on for ever, and with any layer of under 8.5 Å between them as it is. No layer has free carriers. The defect has the lowest form that a search found near its site, from starts that were built by rule or proposed by learned potentials. It's named as it was built, and its bonds show what it became. Only a few of the added and near atoms have a hole. Most near ones were picked for a bond to an added atom or for the largest change of their potential in our DFT code, so they aren't typical. Each charge has the spin that a search for lower electronic states found in our DFT code, and keeps it with the hole. Of the charges that stayed at the defect, those given are up to three that HSE06 has lowest as the Fermi level crosses the gap of Al₀.₂₅Ga₀.₇₅N, with the one at its top, and the neutral one of a bare O vacancy. None under −4 was tried, and those over +4 only for some impurities and added protons. The defect's own images are removed by that model too, with static permittivities, and its cell is lined up with the clean stack at the far atoms. The PAW files are Al_GW, Ga_d, H, N and O. VASP's warning from BRMIX comes once, as a charged cell's run starts from neutral atoms' densities, and is harmless there. Where mixing didn't settle, a run went on by direct minimisation, and any error from FEXCP is that first try's.", "known_errors": "Against measurements, this study's HSE06 values (r²SCAN's at metals) were off on average by 0.32 eV (28.4%) in 55 shifts of atoms at interfaces or defects (with the right sign in 50 of the 51 of 0.3 eV or more), 0.33 eV (12.1%) in 16 shifts between layers (with the right sign in 16 of the 16 of 0.3 eV or more) and 0.42 eV (42% of a typical shift of 1 eV) in 38 lines counted from another element's or from a metal's Fermi level. Our marks are 25% with nine right signs in ten for each of the first two groups, and 0.5 eV for the third. By those, the first misses. Without GeO₂'s values, whose miss led us to change Ge's PAW file, the first group was 0.29 eV (26.6%) off, and the first misses. 49 more measured values have no calculated one. A measured peak's assignment to a bonding is itself often inferred, and some were measured on another shell, as Ga's and Ge's 3d. As a test of the frozen core, HSE06's shifts between gas molecules were set against all-electron ΔSCF in PySCF: N 1s was, on average over 5 shifts, 0.07 eV (2%) off. In r²SCAN, a cell of twice the area moved six shifts in three clean stacks by up to 0.04 eV (4% of a shift of 1 eV), and a 4 × 4 mesh of k-points by up to 0.01. A shift between two layers includes this model's interface dipole. Its error can only be judged from the band offsets, which have the functional's own error too. In our DFT code's HSE06 its barrier for holes from Al₀.₂₅Ga₀.₇₅N into amorphous Al₂O₃, at its (0001) face, is 0.77 eV (77%) under the median of 2 laboratories' measurements. Over this study's defects the size checks average 0.02, 0.03 and 0.07 eV at charges 0, ±1 and ±2 (about 9, 3 and 6% of the initial-state changes), though far-reaching forms have none. At ±3 and ±4, where few have one, the correction for the defect's images averages 0.4 eV (25%). No higher charge has one, so those are the least sure. ", "notes": ["With the defect in charge +1, some of its carriers may lie in one of the stack's own traps, and not on the defect.", "An unpaired electron splits the lines of the atoms that it lies on, and the values are of the mean.", "No value is given where it wasn't run, as r²SCAN's hole had drawn electrons into an empty level. That is so in HSE06 for N6 in charge +1, N7 in charge +1 and N6 in charge 0.", "No value is given where the hole pulls an empty level under the filled ones, and draws electrons into it, which sudden photoemission need not do. That is so in r²SCAN and PBEsol for N6 in charge +1, N7 in charge +1 and N6 in charge 0."], "conventions": "A shift is positive where the binding energy is higher, and counts from a layer's mean line in the clean stack: N 1s from that of the Al₀.₂₅Ga₀.₇₅N. A mean line is that of the layer's regular inner atoms, with their mean initial state and the mean screening of up to three of them. A shift's initial-state part is that of the core's Kohn–Sham level in the ground state, and its final-state part is the rest, which comes from how the hole is screened. Each binding energy is calculated as a difference from the same line in a gas, and put on an absolute scale by the measured N 1s at 405.56 eV in NH₃ (as given in Huang, J. Chem. Theory Comput., 20, 7990, 2024). A shift uses no measured value. The valence edge of Al₀.₂₅Ga₀.₇₅N is its bulk's, at the layer's middle in the clean stack, in each functional's own bands, and a crystal's includes spin–orbit coupling. Its distance from this cell's last filled level is our DFT code's, with r²SCAN's for PBEsol. A measurement from the Fermi level is higher by that level's height over the edge. An IAO charge is an atom's charge in our DFT code's intrinsic atomic orbitals, in HSE06, without the hole. Atoms keep their numbers in the clean stack. A depth counts from the plane that divides two layers, which an interface's own atoms can lie on either side of. Interface 1 is the Ga face, (0001), of Al₀.₂₅Ga₀.₇₅N under Al₂O₃. Interface 2 is the N face, (000-1), of Al₀.₂₅Ga₀.₇₅N under Al₂O₃. Added atoms follow the last. A change is an atom's binding energy with the defect, less its own in the clean stack. Places in Å count from the defect's centre, with z across the layers. A size check is what a cell of twice the area, relaxed again, would add to a line's initial-state part, going by the potential at that atom in our DFT code's HSE06. The values don't include it.", "mean_lines_of_the_clean_stack": [{"line": "N 1s", "layer": "Al₀.₂₅Ga₀.₇₅N", "inner_atoms": 45, "of_which_a_hole_counts_in_the_mean": 1, "shift_eV": "the zero", "N 1s binding energy from the valence edge of Al₀.₂₅Ga₀.₇₅N, eV": {"HSE06": 395.01, "r²SCAN": 395.47, "PBEsol": 395.94}, "slope_of_the_layer's_initial_state_shifts_along_z_in_PBEsol_eV_per_nm": -0.04, "part of the line that is screening by the other layers, in the continuum model, eV": 0.03}], "the_same_atoms_in_the_clean_stack": [{"atom": "N6", "place": "1.1 Å into the Al₀.₂₅Ga₀.₇₅N from interface 2", "bonds_angstrom": {"H168": 1.024, "Al24": 1.918, "Al20": 1.923, "Al27": 1.926}, "iao_charge": -0.98, "N 1s shift, eV": {"HSE06": 0.73, "r²SCAN": 0.78, "PBEsol": 0.63}, "parts_of_PBEsol's_shift_eV": {"initial_state": -0.24, "final_state": 0.87}}, {"atom": "N7", "place": "0.8 Å into the Al₀.₂₅Ga₀.₇₅N from interface 2", "bonds_angstrom": {"Al20": 1.895, "Ga21": 1.937, "Ga25": 1.96, "Al202": 2.146}, "iao_charge": -0.92, "N 1s shift, eV": {"HSE06": -0.4, "r²SCAN": -0.39, "PBEsol": -0.37}, "parts_of_PBEsol's_shift_eV": {"initial_state": -0.42, "final_state": 0.05}}], "with_the_defect": [{"charge": "+1", "net_spin_moment_mu_B": 2, "hirshfeld_spins_in_dft's_HSE06": {"N6": 0.72, "N7": 0.72}, "place": "1.3 Å into the Al₀.₂₅Ga₀.₇₅N from interface 2", "broken_bonds_angstrom": {"N7–Al202": 2.99}, "atoms_with_a_hole": [{"atom": "N6", "which": "0.0 Å from the defect's centre", "place": "1.3 Å into the Al₀.₂₅Ga₀.₇₅N from interface 2", "bonds_angstrom": {"Al20": 1.885, "Al24": 1.903, "Al27": 1.904}, "bond_angles_degrees": [115, 118, 118], "iao_charge": -0.73, "size_check_eV": 0.02}, {"atom": "N7", "which": "3.2 Å from the defect's centre", "place": "1.3 Å into the Al₀.₂₅Ga₀.₇₅N from interface 2", "bonds_angstrom": {"Al20": 1.889, "Ga21": 1.948, "Ga25": 1.954}, "bond_angles_degrees": [115, 117, 119], "iao_charge": -0.63, "size_check_eV": 0.05}], "near_atoms_angstrom": {"N6": [0.0, 0.0, 0.0], "Al20": [-1.4, 0.28], "Al24": [1.77, 0.58, 0.37], "Al27": [-0.44, -1.82, 0.34], "Al51": [-0.03, 0.02, 2.82], "N42": [-0.44, -1.74, 2.23], "N35": [-1.38, 1.24, 2.2], "N39": [1.71, 0.54, 2.25], "N15": [3.02, -0.69, -0.21], "N9": [-2.15, -2.28, -0.29], "N12": [0.82, -3.03], "N10": [2.19, 2.26, -0.36], "N7": [-0.93, 3.03, -0.07], "N2": [-3.04, 0.75, -0.52], "O216": [1.45, -1.48, -2.54], "O249": [-1.79, -0.61, -2.89], "O219": [0.4, 2.35, -2.69]}, "PBEsol's initial-state changes of the near atoms' lines, with no hole, eV": {"Al27 2p": 0.1, "N12 1s": 0.2, "N10 1s": 0.3}}, {"charge": "0", "net_spin_moment_mu_B": 1, "hirshfeld_spins_in_dft's_HSE06": {"N6": 0.73}, "place": "1.3 Å into the Al₀.₂₅Ga₀.₇₅N from interface 2", "atoms_with_a_hole": [{"atom": "N6", "which": "0.0 Å from the defect's centre", "place": "1.3 Å into the Al₀.₂₅Ga₀.₇₅N from interface 2", "bonds_angstrom": {"Al24": 1.903, "Al20": 1.907, "Al27": 1.909}, "bond_angles_degrees": [117, 117, 118], "iao_charge": -0.73, "size_check_eV": 0.0}, {"atom": "N7", "which": "3.2 Å from the defect's centre", "place": "0.8 Å into the Al₀.₂₅Ga₀.₇₅N from interface 2", "bonds_angstrom": {"Al20": 1.887, "Ga21": 1.938, "Ga25": 1.96, "Al202": 2.148}, "iao_charge": -0.92, "N 1s shift, eV": {"HSE06": -0.38, "r²SCAN": -0.39, "PBEsol": -0.41}, "parts_of_PBEsol's_shift_eV": {"initial_state": -0.43, "final_state": 0.02}, "change_eV": {"HSE06": 0.02, "r²SCAN": 0.0, "PBEsol": -0.04}, "parts_of_PBEsol's_change_eV": {"initial_state": -0.01, "final_state": -0.03}, "size_check_eV": 0.0}], "near_atoms_angstrom": {"N6": [0.0, 0.0, 0.0], "Al24": [1.78, 0.56, 0.37], "Al20": [-1.37, 1.31, 0.2], "Al27": [-0.43, -1.83], "Al51": [-0.03, 0.02, 2.81], "N35": [-1.36, 2.16], "N42": [-0.43, -1.76, 2.24], "N39": [1.72, 0.52, 2.25], "N15": [3.03, -0.71], "N10": [2.2, 2.24, -0.36], "N9": [-2.14, -2.31], "N2": [-3.04, 0.72, -0.51], "N12": [0.83, -3.05, -0.33], "N7": [-0.95, 3.02, -0.48], "O216": [1.48, -1.51, -2.53], "O249": [-1.78, -0.65, -2.85], "Ga30": [2.58, -2.54, 0.38]}, "PBEsol's initial-state changes of the near atoms' lines, with no hole, eV": {"N6 1s": 0.37, "Al24 2p": -0.11, "Al20 2p": -0.08, "Al27 2p": -0.11, "Al51 2p": 0.06, "N35 1s": 0.11, "N42 1s": 0.06, "N39 1s": 0.06, "N15 1s": -0.02, "N10 1s": -0.01, "N9 1s": -0.02, "N2 1s": -0.02, "N12 1s": -0.02, "N7 1s": -0.01, "O216 1s": -0.11, "O249 1s": -0.11, "Ga30 2p": -0.01}}, {"charge": "−1", "net_spin_moment_mu_B": 0, "place": "1.3 Å into the Al₀.₂₅Ga₀.₇₅N from interface 2", "atoms_with_a_hole": [{"atom": "N6", "which": "0.0 Å from the defect's centre", "place": "1.3 Å into the Al₀.₂₅Ga₀.₇₅N from interface 2", "bonds_angstrom": {"Al24": 1.812, "Al27": 1.818, "Al20": 1.82}, "bond_angles_degrees": [117, 117, 118], "iao_charge": -1.12, "N 1s shift, eV": {"HSE06": -2.15, "r²SCAN": -2.08, "PBEsol": -2.02}, "parts_of_PBEsol's_shift_eV": {"initial_state": -2.35, "final_state": 0.33}, "change_eV": {"HSE06": -2.88, "r²SCAN": -2.86, "PBEsol": -2.65}, "parts_of_PBEsol's_change_eV": {"initial_state": -2.11, "final_state": -0.54}, "size_check_eV": -0.02}, {"atom": "N7", "which": "3.2 Å from the defect's centre", "place": "0.8 Å into the Al₀.₂₅Ga₀.₇₅N from interface 2", "bonds_angstrom": {"Al20": 1.928, "Ga21": 1.934, "Ga25": 1.961, "Al202": 2.105}, "iao_charge": -0.92, "N 1s shift, eV": {"HSE06": -0.73, "r²SCAN": -0.71, "PBEsol": -0.67}, "parts_of_PBEsol's_shift_eV": {"initial_state": -0.72, "final_state": 0.05}, "change_eV": {"HSE06": -0.33, "r²SCAN": -0.32, "PBEsol": -0.3}, "parts_of_PBEsol's_change_eV": {"initial_state": -0.3, "final_state": 0.0}, "size_check_eV": -0.03}], "near_atoms_angstrom": {"N6": [0.0, 0.0, 0.0], "Al24": [1.69, 0.54, 0.36], "Al27": [-0.41, -1.74, 0.33], "Al20": [-1.31, 1.25], "Al51": [-0.04, 0.02, 2.68], "N35": [-1.4, 1.27, 2.18], "N42": [-0.45, -1.79, 2.25], "N39": [1.75, 0.53, 2.26], "N15": [3.03, -0.71], "N10": [2.19, 2.24, -0.36], "N9": [-2.15, -2.3, -0.26], "N12": [0.83, -3.04, -0.33], "N2": [-3.04, 0.73, -0.51], "N7": [-0.96, 3.02, -0.49], "O216": [1.5, -1.53, -2.55], "O249": [-1.81, -0.66, -2.88], "Ga30": [2.56, -2.53, 0.38]}, "PBEsol's initial-state changes of the near atoms' lines, with no hole, eV": {"N6 1s": -2.11, "Al24 2p": -0.87, "Al27 2p": -0.86, "Al20 2p": -0.79, "N35 1s": -0.59, "N42 1s": -0.56, "N39 1s": -0.57, "N15 1s": -0.38, "N10 1s": -0.36, "N9 1s": -0.39, "N12 1s": -0.37, "N7 1s": -0.3, "O216 1s": -0.46, "O249 1s": -0.4, "Ga30 2p": -0.3}}], "agreement_of_the_functionals_on_the_changes": {"margin": 0.1, "all methods": {"on_each_atom's_sign": {"agree": 2, "disagree": 0, "too_close_to_tell": 1}, "on_each_pair's_order": {"agree": 3, "disagree": 0}}, "r²SCAN against HSE06": {"on_each_atom's_sign": {"agree": 2, "disagree": 0, "too_close_to_tell": 1}, "on_each_pair's_order": {"agree": 3, "disagree": 0}, "mean_difference": 0.00333, "mean_absolute_difference_as_percent_of_the_mean_size": 1.5, "mean_absolute_difference_in_changes_between_atoms_as_percent_of_their_mean_size": 1.4}, "PBEsol against HSE06": {"on_each_atom's_sign": {"agree": 2, "disagree": 0, "too_close_to_tell": 1}, "on_each_pair's_order": {"agree": 3, "disagree": 0}, "mean_difference": 0.0667, "mean_absolute_difference_as_percent_of_the_mean_size": 9.9, "mean_absolute_difference_in_changes_between_atoms_as_percent_of_their_mean_size": 10.0}}, "median minutes for one hole on 32 CPUs, with each functional starting from the last one's orbitals": {"PBEsol": 6.6, "r²SCAN": 8.7, "HSE06": 48.3}, "run_times": ["single points of the ground state in VASP, in PBEsol, then r²SCAN, then HSE06, 4 runs (284 to 285 atoms): 2,915 to 10,837 s each on 32 vCPUs (AMD EPYC).", "single points with a core hole in VASP, in PBEsol, then r²SCAN, then HSE06, 6 runs (284 to 285 atoms): 2,291 to 6,567 s each on 32 vCPUs (AMD EPYC, Intel Xeon).", "single points with a core hole in VASP, in PBEsol, then r²SCAN, 3 runs (284 atoms): 1,245 to 1,649 s each on 32 vCPUs (AMD EPYC)."]}